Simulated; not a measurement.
{"formula": "Ca2Cu6Sb5", "space_group": "I4/mmm", "property": "Mössbauer parameters", "of": {"nucleus": "121Sb"}, "method": {"name": "r²SCAN", "program": "dft", "known_error": "In our tests its isomer shifts missed 16 measured ones by 0.5 mm/s on average, and its quadrupole couplings missed 83 measured ones of various elements, three of them Sb's, by 10% in the median."}, "notes": ["The parameters are for atoms at rest. Velocities are for the γ ray of 37.13 keV. The coupling is eQVzz, for the ground level's tabulated quadrupole moment Q of −543 mb (Stone, IAEA, INDC(NDS)-0833, 2021). A site's number counts its element's sites in the structure's order.", "The isomer shift is against InSb, from the density at the nucleus by a straight line that is fitted to the measured shifts of 16 sites. In our tests that line put InSb itself at +0.47 mm/s, and not at zero. How well it ranks similar crystals hasn't been tested.", "Spin–orbit coupling is left out, which can move the gradients at and beside Sb. In our tests it moved some heavy elements' by next to nothing, and Bi's in Bi₂Se₃ by over half."], "caution": "Some of these results are doubtful; see the notes after them.", "values": {"sites": {"Sb1": {"isomer_shift_mm_per_s": 1.99, "quadrupole_coupling_mm_per_s": 0.25}, "Sb2": {"isomer_shift_mm_per_s": 0.86, "quadrupole_coupling_mm_per_s": -11.7, "Vzz_1e21_V_per_m2": 26.7, "asymmetry": 0, "Vzz_axis": "along c (towards a neighbouring Sb)"}, "Sb3": {"isomer_shift_mm_per_s": 1.1, "quadrupole_coupling_mm_per_s": -12.07, "Vzz_1e21_V_per_m2": 27.5, "asymmetry": 0, "Vzz_axis": "along c (towards a neighbouring Sb)"}}, "mean_isomer_shift_mm_per_s": 1.19}, "structure": {"cell": {"a": 4.426, "c": 27.895}, "sites": [["Ca", "4e", 0, 0, 0.1439], ["Cu", "4d", 0, 0.5, 0.25], ["Cu", "8g", 0, 0.5, 0.0506], ["Sb", "2a", 0, 0, 0], ["Sb", "4e", 0, 0, 0.2989], ["Sb", "4e", 0, 0, 0.4012]], "relaxed_in": "r²SCAN", "starting_structure": "a calculated one from the Open Quantum Materials Database"}, "ground_state": {"method": "r²SCAN", "program": "dft", "energy_above_hull_meV_per_atom": 105, "magnetic_order": "none"}, "notes_on_the_results": {"notes": ["At Sb1, a coarser mesh of k-points changes the quadrupole coupling by 0.10 mm/s.", "So its gradient, in 10²¹ V/m², isn't given as a value: Vzz = −0.56 along c and η = 0.", "By Löwdin's projections, Sb1's valence shell holds 1.67 s and 4.25 p electrons, of which the p orbital along the axis of Vzz holds 1.41 electrons, and the two across it 1.42 each on average; Sb2's valence shell holds 1.66 s and 3.97 p electrons, of which the p orbital along the axis of Vzz holds 1.07 electrons, and the two across it 1.45 each on average; Sb3's valence shell holds 1.63 s and 3.96 p electrons, of which the p orbital along the axis of Vzz holds 1.07 electrons, and the two across it 1.44 each on average. These counts move charge from anions to cations, so they compare only between sites with like neighbours, and to about 0.03 electron. In our tests such counts followed large changes of a gradient, but not always those of about 10%. In a few test crystals an s electron was worth about −19 mm/s of shift, and a p electron +1."]}, "run_times": {"this_property": ["r²SCAN single point with electric field gradients (13 atoms, 675 k-points): 22 s on 16 vCPUs (Intel Xeon).", "r²SCAN single point with electric field gradients (13 atoms, 324 k-points): 32 s on 4 vCPUs (Intel Xeon).", "r²SCAN single point (13 atoms, 324 k-points): 79 s on 4 vCPUs (Intel Xeon).", "Together these used 13 vCPU-minutes."]}}